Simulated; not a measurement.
{"material": "amorphous Sc₀.₉Al₀.₁O₁.₅ on Si", "family": "amorphous insulators on silicon, germanium and other cubic channels", "design": {"channel": "Si", "host": "Sc", "guest": "Al", "share": 0.1, "nitrogen": 0}, "what": "one cell of amorphous Sc₀.₉Al₀.₁O₁.₅", "formula": "Al4Sc38O63", "method": "Quenched from the melt with the learned potential PET-MAD, which also gave the vibrations, and relaxed with its cell in r²SCAN (our DFT code). The gap with vibrations is from one snapshot, so its difference from the gap at rest is noisy. A gap is at Γ. It passes over one filled level for every 20 anions, and up to as many empty ones that are spread over fewer than ten atoms. Our DFT code is version 0.2.0, and VASP is version 6.6.1, in our patched build r10. PET-MAD gives forces in two ways, as the gradient of its energy and by a quicker direct prediction, which needn't agree with it. This cell was quenched with the gradient, and the glasses in the method's own check against measurements with the direct forces. The optical permittivity is from r²SCAN in VASP.", "check_against_measurements": {"summary": "This method failed its check, against internal photoemission from one group on 12 channels and photoemission from seven groups on silicon. Between channels, a change in the insulator's conduction edge over the channel's valence edge was 0.68 eV off (root mean square), where 0.5 was allowed and predicting no change gives 0.70. A change of insulator was 0.69 eV off for electrons, against 0.64, and 0.87 for holes, against 0.92. Without silica, both were about twice as far off as predicting no change. Against internal photoemission, the conduction edges of insulators other than silica lay 0.5 eV too low on silicon, on average, and 0.5 eV too high on germanium. Barriers for holes were 0.7 eV too high on average, and Al₂O₃'s and HfO₂'s on silicon 0.9 to 2.3 eV too high. Nine of the alloy channels weren't compared, SiGe among them. The channel's gap, which the barrier for electrons subtracts, is unchecked, as are the density, the permittivity and the bonds.", "properties": {}}, "caveats": ["By our own rule, a cell is partly crystallised if its cations' strongest Bragg peak is over half a perfect crystal's. Glassy ones have 0.15 to 0.4 of it, and some lie between.", "The hybrid's gaps of these glasses can miss those of real films by about 2 eV either way. Silica's is 9.9 eV against a measured 8.9 (Afanas'ev and Stesmans, 2000)."], "quench_ps": 13.8, "partly_crystallised": false, "density_g_cm3": 3.604, "optical_permittivity_zz": 4.071, "gap_ev": {"r2scan": 4.458, "hse06": 5.615, "dielectric_dependent_pbe0": 6.325, "dielectric_dependent_pbe0_with_vibrations": 5.959}, "cations": {"Al": {"anions_around": 4.75, "median_bond_angstrom": 1.802}, "Sc": {"anions_around": 5.816, "median_bond_angstrom": 2.095}}, "largest_force_left_ev_angstrom": 0.032, "structure_from_learned_potential": {"lattice_angstrom": [[10.947, 0.0, 0.0], [0.0, 10.947, 0.0], [0.0, 0.0, 10.947]], "sites_fractional": [["Sc", 0.1164, 0.1474, 0.3137], ["O", 0.6519, 0.5664, 0.119], ["O", 0.9899, 0.7258, 0.5786], ["Sc", 0.727, 0.4215, 0.4887], ["Sc", 0.8074, 0.6533, 0.1377], ["O", 0.7355, 0.3558, 0.3002], ["O", 0.9019, 0.48, 0.4476], ["Sc", 0.2441, 0.5136, 0.2168], ["O", 0.7608, 0.8446, 0.4917], ["O", 0.0876, 0.0842, 0.936], ["O", 0.781, 0.8523, 0.106], ["O", 0.36, 0.0653, 0.5086], ["O", 0.2223, 0.4003, 0.0565], ["O", 0.5578, 0.6643, 0.7858], ["Sc", 0.4524, 0.9901, 0.338], ["Al", 0.6195, 0.3616, 0.8172], ["Sc", 0.7297, 0.6247, 0.7436], ["O", 0.0193, 0.2415, 0.6419], ["Sc", 0.4123, 0.4968, 0.4811], ["Sc", 0.9153, 0.1417, 0.5044], ["O", 0.0869, 0.447, 0.2822], ["Sc", 0.1154, 0.8062, 0.2625], ["Sc", 0.6138, 0.714, 0.4481], ["Sc", 0.1667, 0.9227, 0.8345], ["O", 0.2958, 0.1492, 0.7484], ["O", 0.5333, 0.1608, 0.3538], ["O", 0.7479, 0.2453, 0.8318], ["Sc", 0.5931, 0.4372, 0.2267], ["O", 0.9872, 0.3119, 0.8818], ["O", 0.2833, 0.5739, 0.3856], ["O", 0.179, 0.7788, 0.6953], ["O", 0.0799, 0.0461, 0.4659], ["Sc", 0.7003, 0.1706, 0.995], ["Sc", 0.3805, 0.3117, 0.7333], ["O", 0.4018, 0.3784, 0.2574], ["Sc", 0.1491, 0.2605, 0.9635], ["O", 0.7264, 0.6999, 0.3121], ["O", 0.8548, 0.0474, 0.3529], ["O", 0.2208, 0.3734, 0.8056], ["Sc", 0.1913, 0.1432, 0.5947], ["Al", 0.7467, 0.9217, 0.6324], ["O", 0.6301, 0.9668, 0.2698], ["Al", 0.4584, 0.966, 0.5901], ["Sc", 0.1978, 0.6486, 0.5322], ["Sc", 0.9263, 0.3487, 0.2154], ["Sc", 0.0825, 0.8845, 0.5625], ["O", 0.9463, 0.7552, 0.2944], ["Sc", 0.552, 0.5841, 0.9629], ["O", 0.837, 0.0567, 0.6597], ["O", 0.5727, 0.5211, 0.403], ["Sc", 0.3963, 0.7348, 0.7439], ["Sc", 0.0127, 0.6902, 0.7703], ["Sc", 0.2553, 0.5192, 0.9189], ["Sc", 0.9506, 0.1367, 0.7986], ["O", 0.3959, 0.5516, 0.0707], ["O", 0.7231, 0.6131, 0.5589], ["O", 0.3958, 0.3329, 0.5534], ["O", 0.78, 0.8143, 0.7486], ["O", 0.4009, 0.9198, 0.732], ["O", 0.3306, 0.1784, 0.0038], ["O", 0.3044, 0.9307, 0.9594], ["O", 0.307, 0.6905, 0.89], ["O", 0.5868, 0.3045, 0.079], ["O", 0.8485, 0.0438, 0.9357], ["O", 0.5747, 0.0365, 0.9809], ["O", 0.5284, 0.7609, 0.016], ["O", 0.4624, 0.4199, 0.8754], ["O", 0.9005, 0.5329, 0.7356], ["Sc", 0.8768, 0.6603, 0.4526], ["O", 0.9737, 0.2625, 0.3769], ["O", 0.0165, 0.8355, 0.8861], ["Sc", 0.0527, 0.4109, 0.7236], ["Sc", 0.589, 0.9033, 0.1007], ["O", 0.7482, 0.2266, 0.4992], ["O", 0.8402, 0.6683, 0.9427], ["Sc", 0.409, 0.3376, 0.0625], ["O", 0.1805, 0.8061, 0.431], ["O", 0.8954, 0.4904, 0.1069], ["O", 0.1005, 0.9777, 0.1846], ["O", 0.119, 0.4818, 0.5644], ["O", 0.8153, 0.1814, 0.1408], ["O", 0.1908, 0.2659, 0.4414], ["O", 0.2979, 0.1141, 0.2713], ["Sc", 0.3743, 0.2398, 0.39], ["Sc", 0.8384, 0.8524, 0.9224], ["O", 0.0591, 0.2199, 0.1401], ["O", 0.3648, 0.6164, 0.6087], ["Sc", 0.9636, 0.0724, 0.0831], ["O", 0.639, 0.3774, 0.6549], ["Sc", 0.4228, 0.0634, 0.8628], ["O", 0.5268, 0.2094, 0.7912], ["Sc", 0.2708, 0.0327, 0.108], ["Sc", 0.8882, 0.4834, 0.9245], ["Sc", 0.676, 0.1827, 0.6645], ["Al", 0.0603, 0.3959, 0.4347], ["O", 0.081, 0.5542, 0.8694], ["O", 0.4877, 0.8548, 0.4736], ["O", 0.7005, 0.4858, 0.8805], ["O", 0.3998, 0.9067, 0.1788], ["Sc", 0.7943, 0.8839, 0.3054], ["O", 0.2044, 0.6914, 0.1563], ["O", 0.6084, 0.0092, 0.6331], ["Sc", 0.3505, 0.7553, 0.0567], ["Sc", 0.7112, 0.1647, 0.3136], ["O", 0.0882, 0.015, 0.6982]]}, "structure_after_r2scan": {"lattice_angstrom": [[10.819, 0.27, 0.275], [0.27, 11.052, 0.052], [0.275, 0.052, 10.896]], "sites_fractional": [["Sc", 0.1151, 0.1517, 0.3106], ["O", 0.6567, 0.5807, 0.1049], ["O", 0.0046, 0.7257, 0.5804], ["Sc", 0.7243, 0.431, 0.4761], ["Sc", 0.8074, 0.6572, 0.1292], ["O", 0.7267, 0.3678, 0.2899], ["O", 0.9018, 0.4752, 0.4303], ["Sc", 0.2492, 0.5232, 0.2116], ["O", 0.7562, 0.8394, 0.4987], ["O", 0.0837, 0.0996, 0.9279], ["O", 0.7785, 0.8539, 0.1128], ["O", 0.3569, 0.0525, 0.5078], ["O", 0.2302, 0.4123, 0.0451], ["O", 0.5566, 0.675, 0.777], ["Sc", 0.432, 0.9551, 0.3565], ["Al", 0.6161, 0.3602, 0.8455], ["Sc", 0.7313, 0.6352, 0.7381], ["O", 0.0161, 0.2457, 0.638], ["Sc", 0.4118, 0.4864, 0.4812], ["Sc", 0.9091, 0.1432, 0.5026], ["O", 0.0967, 0.444, 0.281], ["Sc", 0.1325, 0.8271, 0.2734], ["Sc", 0.6157, 0.7225, 0.4387], ["Sc", 0.1708, 0.9254, 0.8294], ["O", 0.3232, 0.1467, 0.7307], ["O", 0.541, 0.1105, 0.3316], ["O", 0.7586, 0.2447, 0.8237], ["Sc", 0.5792, 0.4657, 0.2164], ["O", 0.9841, 0.3237, 0.8791], ["O", 0.2882, 0.5707, 0.3833], ["O", 0.1858, 0.7796, 0.698], ["O", 0.0763, 0.047, 0.4593], ["Sc", 0.6911, 0.1562, 0.9871], ["Sc", 0.4025, 0.3104, 0.7234], ["O", 0.4217, 0.3556, 0.253], ["Sc", 0.1443, 0.27, 0.9645], ["O", 0.7686, 0.6836, 0.3145], ["O", 0.8329, 0.0487, 0.3622], ["O", 0.2246, 0.3611, 0.791], ["Sc", 0.1953, 0.1476, 0.5955], ["Al", 0.7419, 0.9264, 0.6338], ["O", 0.597, 0.8631, 0.3046], ["Al", 0.4495, 0.9683, 0.6114], ["Sc", 0.1958, 0.6469, 0.5343], ["Sc", 0.9316, 0.378, 0.2294], ["Sc", 0.0876, 0.8889, 0.5602], ["O", 0.9685, 0.7925, 0.3356], ["Sc", 0.5394, 0.5937, 0.9543], ["O", 0.8337, 0.0564, 0.6549], ["O", 0.5678, 0.5378, 0.3956], ["Sc", 0.3941, 0.7319, 0.7235], ["Sc", 0.0082, 0.6965, 0.7746], ["Sc", 0.2622, 0.5116, 0.8917], ["Sc", 0.9432, 0.1521, 0.7976], ["O", 0.4215, 0.5371, 0.1034], ["O", 0.7236, 0.6087, 0.5548], ["O", 0.4109, 0.3152, 0.5363], ["O", 0.7823, 0.8209, 0.7496], ["O", 0.3859, 0.9173, 0.7519], ["O", 0.3255, 0.1799, 0.0031], ["O", 0.291, 0.9274, 0.9684], ["O", 0.3354, 0.6737, 0.8941], ["O", 0.5984, 0.3212, 0.0265], ["O", 0.8489, 0.0454, 0.9325], ["O", 0.5642, 0.0278, 0.0001], ["O", 0.5239, 0.7661, 0.0174], ["O", 0.4484, 0.4283, 0.8759], ["O", 0.9022, 0.5375, 0.7309], ["Sc", 0.8867, 0.6588, 0.4589], ["O", 0.9726, 0.2635, 0.3774], ["O", 0.0173, 0.8438, 0.8862], ["Sc", 0.0555, 0.4142, 0.7171], ["Sc", 0.5806, 0.8886, 0.1183], ["O", 0.7399, 0.2427, 0.4997], ["O", 0.8487, 0.6749, 0.9315], ["Sc", 0.4125, 0.337, 0.0573], ["O", 0.2078, 0.814, 0.4361], ["O", 0.9062, 0.499, 0.0995], ["O", 0.0981, 0.9933, 0.1846], ["O", 0.1147, 0.4826, 0.553], ["O", 0.7902, 0.1594, 0.1397], ["O", 0.195, 0.2639, 0.4381], ["O", 0.2975, 0.1068, 0.2748], ["Sc", 0.3869, 0.2223, 0.3798], ["Sc", 0.8359, 0.8613, 0.9228], ["O", 0.046, 0.2328, 0.1371], ["O", 0.3489, 0.5854, 0.6236], ["Sc", 0.9604, 0.0829, 0.0806], ["O", 0.604, 0.3692, 0.6742], ["Sc", 0.4244, 0.0627, 0.8687], ["O", 0.5329, 0.204, 0.8205], ["Sc", 0.273, 0.0368, 0.1115], ["Sc", 0.8788, 0.4855, 0.9189], ["Sc", 0.67, 0.19, 0.6702], ["Al", 0.0677, 0.3888, 0.4339], ["O", 0.0899, 0.5558, 0.8494], ["O", 0.4743, 0.8306, 0.5254], ["O", 0.6959, 0.495, 0.8716], ["O", 0.3799, 0.8956, 0.189], ["Sc", 0.7984, 0.8798, 0.3142], ["O", 0.2018, 0.697, 0.1606], ["O", 0.5982, 0.0161, 0.6442], ["Sc", 0.3409, 0.7662, 0.052], ["Sc", 0.7085, 0.1802, 0.3139], ["O", 0.0987, 0.0196, 0.6926]]}, "run_times": ["r²SCAN and HSE06 on the channel's crystal in our DFT code (8 atoms): 26 s on 16 vCPUs (Intel Xeon).", "melt and quench of the insulator on the channel with PET-MAD, 10 runs (224 atoms): 594 to 1,615 s each on 16 vCPUs (AMD EPYC, Intel Xeon).", "r²SCAN relaxation of the stack in our DFT code, 10 runs (224 atoms): 100 to 568 s each on 16 vCPUs (AMD EPYC, Intel Xeon).", "melt, quench and vibrations of the glass with PET-MAD, on its energy's gradient, 6 runs (105 atoms): 2,249 to 2,988 s each on 4 vCPUs (Intel Xeon).", "r²SCAN relaxation of the glass in our DFT code, 6 runs (105 atoms): 82 to 464 s each on 16 vCPUs (AMD EPYC, Intel Xeon).", "levels of the glass in our DFT code, once with HSE06 and twice with dielectric-dependent PBE0, 6 runs (105 atoms): 220 to 344 s each on 16 vCPUs (AMD EPYC)."]}